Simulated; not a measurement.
{"formula": "Rh2ZnIn", "space_group": "Fm-3m", "property": "orbital make-up of the electronic states", "method": {"name": "r²SCAN, with Löwdin's projections of the states", "program": "our DFT code", "known_error": "In our tests on 61 crystals, our DFT code and VASP agreed within 0.05 eV on a centre and 1 point on a share nine times in ten, but another choice of orbitals often changes a share by 10 to 60% of itself, and typically moves a centre by 0.1 eV, or by 0.3 for an early metal's d and 0.7 for a metal's p."}, "notes": ["Our DFT code projects the states on free atoms' orbitals, made orthogonal by Löwdin's method, and our own script averages over energy, so counts and shares are approximate.", "A shell's centre is the mean energy of the middle 80% of its filled states, over all its element's atoms, and its marks are the means around their 10% and 90% points. Its count includes its share of the bonds, so a formally empty shell has one too.", "In our tests against measurement (in arXiv:1505.05245 and arXiv:2007.11150), r²SCAN put the d states of Zn and Cd 1.6 to 3.2 eV too high.", "Energies are from the Fermi level, and states are counted down to −12 eV, or −17 for Zn 3d, In 5s and In 5p. A shell may have gaps between its marks, so its centre is a mean and needn't be a level. Weight in a distant band can pull a mark far out, and the centre too.", "Densities of states are of both spins, and are converged to about 5%, except beside narrow peaks and in dips. Those at the Fermi level are averaged over about 0.1 eV, so beside a steep edge they take in its tail.", "The rest of the states lies in shells that aren't named, such as most elements' outer s, or in no orbital, as between the atoms. Most metals' empty p shells aren't projected on, so their neighbours' counts and shares take in part of that weight.", "These states are calculated without spin–orbit coupling, which would split In 5p."], "structure": {"cell": {"a": 6.201}, "sites": [["Rh", "8c", 0.25, 0.25, 0.25], ["Zn", "4a", 0, 0, 0], ["In", "4b", 0.5, 0.5, 0.5]], "relaxed_in": "r²SCAN", "starting_structure": "a calculated one from the Open Quantum Materials Database"}, "values": {"filled_shells": {"Rh 4d": {"electrons_per_atom": 8.6, "centre_eV": -2.09, "lower_mark_eV": -4.3, "upper_mark_eV": -0.8}, "Zn 3d": {"electrons_per_atom": 10.0, "centre_eV": -6.96, "lower_mark_eV": -7.2, "upper_mark_eV": -6.4}, "In 5s": {"electrons_per_atom": 1.1, "centre_eV": -6.49, "lower_mark_eV": -8.3, "upper_mark_eV": -2.9}, "In 5p": {"electrons_per_atom": 2.3, "centre_eV": -3.69, "lower_mark_eV": -6.7, "upper_mark_eV": -1.2}}, "states_at_the_fermi_level_per_eV_per_atom": 0.32, "mean_states_per_eV_per_atom_in_ranges_from_the_fermi_level": {"−1.5 to 0 eV": 1.11, "−0.3 to 0 eV": 0.35, "0 to 0.3 eV": 0.27, "0 to 1.5 eV": 0.32}, "shares_at_the_fermi_level_percent": {"Rh 4d": 77, "In 5p": 11, "In 5s": 2, "Zn 3d": 1, "the rest": 9}, "states_at_the_fermi_level_per_eV_per_atom_of_its_element": {"Rh 4d": 0.49, "Zn 3d": 0.01, "In 5s": 0.031, "In 5p": 0.14}}, "ground_state": {"method": "r²SCAN", "program": "our DFT code", "energy_above_hull_meV_per_atom": 0, "magnetic_order": "none"}, "notes_on_the_results": {"notes": ["Within 1.5 eV of the Fermi level the density of states, per eV and atom and averaged over about 0.1 eV, is highest (2.31) at −1.05 eV. It stays above half of that from −1.28 to −0.68 eV. Within 1.5 eV of the Fermi level it is lowest (0.14) at +0.45 eV."]}, "run_times": {"this_property": ["Our DFT code, r²SCAN single point with density of states (4 atoms, 10×10×10 k-mesh, 18×18×18 k-mesh for the density of states): 11 s on 4 vCPUs (AMD EPYC)."]}}